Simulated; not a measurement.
{"property": "XPS core-level shifts at a defect", "host": "bulk hexagonal BN", "formula": "BN", "space_group": "P6_3/mmc", "defect": "C on a site of N next to O on a site of N", "symbol": "C_N–O_N(0)", "charge": 0, "series": ["Core-level shifts of C in bulk hexagonal BN", "Core-level shifts of O in bulk hexagonal BN", "Core-level shifts of the host's atoms around a guest on a site of N next to O on a site of N in bulk hexagonal BN"], "method": "Every value is calculated by DFT, and not measured, in the plane-wave PAW program VASP 6.6.1. The cell has 168 sites, on the measured lattice (Wyckoff, Crystal Structures, volume 1, 1963), with one mean-value k-point, a cutoff of 410 eV and the PAW files B_GW, C, N and O. The start is the lowest state of this charge in an earlier search of many sites, shapes and spins, in r²SCAN and HSE06. Its relaxation is in the meta-GGA r²SCAN, as a closed shell. That state's bonds, charges and core levels are used to choose at most three atoms, within 5.5 Å of the defect. On that structure, r²SCAN, the screened hybrid HSE06 and the GGA PBEsol give each one's binding energy as the difference of two total energies (ΔSCF), without and with a whole core hole. Its electron leaves the cell, the valence electrons relax, and the atoms and the other core electrons are held. The hole has no spin, and there is no spin–orbit coupling. Such an energy holds a constant of the PAW file, so only its shift is given, from a reference in the same supercell. Our own code aligns each cell with the perfect one by its far atoms' core levels, and takes out the potential of a charged defect's images, as Kumagai and Oba's point charges (Phys. Rev. B 89, 195205) in the crystal's calculated static permittivity. Bader charges are from critic2, with the smooth valence density summed in the whole density's basins, so they can differ from all-electron ones. The warm-ups start from neutral atoms' density, which in a charged cell draws a harmless warning from VASP's mixer (BRMIX).", "definitions": "A positive shift is to a higher binding energy. It's that between two peaks of one sample, with one Fermi level, in the limit of few defects. A defect that moves the Fermi level also moves all the peaks together, which isn't counted. A charged defect's own potential is counted, with no screening by free carriers or by a nearby defect of the other sign. The initial-state part is from the Kohn–Sham core level in the ground state, and the screening part is the rest, which is negative where the electrons screen the hole better than at the reference. The final state is the one that an SCF with a closed shell reached, and there are no satellites, widths or intensities. Few atoms lie beside a dilute defect, so a shift doesn't show that its peak could be seen. A small v is a vacancy.", "lab_check": "This method missed its lab check, whose mark was a mean miss of 25%. On 36 shifts of a host's atom with one or two known bonds changed, r²SCAN's mean miss was 0.63 eV, or 56% of the measured shifts' mean size (59% in HSE06 and 52% in PBEsol). Of the 34 that were measured at 0.3 eV or more, it gave 33 the right sign and 1 almost no shift, but it gave the smaller shift of Si–H in silicon the wrong sign. All are lines of O, C, Si, Ge or As, so no metal's line was checked, and none was measured at a lone defect in a bulk crystal. They are of the same bond at a surface, at an interface or in a film, where its strain, screening and charge differ. Our shift was too large in 13 of the 14 where our defect was charged (mostly O–H), and too small in 15 of the 22 where it was neutral. On 6 shifts between two forms of a guest, mostly in heavily doped or implanted samples, r²SCAN's mean miss was 2.55 eV (89%), with every sign right. Most of that miss is from two shifts in SiO₂ between forms of opposite charge, which it made about 2.5 times too large.", "known_error": "In our tests in r²SCAN, a cell about twice as large moved 35 shifts at 16 charged defects by a mean 0.02 eV (1.5% of their mean size) and at most 0.08, and 12 shifts at 6 neutral ones by a mean 0.04 eV (6%) and at most 0.15, at a deep defect in silicon. A cutoff of 600 eV with harder PAW files for the light elements moved 20 shifts by a mean 0.01 eV (0.7%). Like atoms' core levels in the perfect cells differ by up to 0.04 eV, and mostly by under 0.01, so a shift of under 0.1 eV means little. Searching 61 defects again, with three times the random moves, found a lower state at 7 of their 183 stable charges (4%).", "notes": ["In our test on one pair of gas molecules, the frozen core of this PAW file for B made the B 1s shift 7% larger than all-electron ΔSCF's in PySCF."], "lines": [{"line": "C 1s", "atom": "C1", "which": "the defect's own C", "neighbours_in_r²SCAN": "3 B at 1.43 to 1.48 Å", "Bader_charge_in_r²SCAN_e": -2.5, "against": "the line of C_N(-1) in the same crystal", "shift_eV": {"r²SCAN": 1.36, "HSE06": 1.37, "PBEsol": 1.32}, "agreement_between_methods": "The three methods agree on the sign. They span 0.05 eV, or 4% of their mean size.", "parts_in_r²SCAN_eV": {"initial_state": 1.3, "screening": 0.06}, "alignment_and_images_included_in_r²SCAN_eV": 0.7, "reference_sites_in_r²SCAN": [{"neighbours": "3 B at 1.46 Å", "Bader_charge_e": -2.5}]}, {"line": "O 1s", "atom": "O2", "which": "the defect's own O", "neighbours_in_r²SCAN": "3 B at 1.45 to 1.54 Å", "Bader_charge_in_r²SCAN_e": -1.63, "against": "the line of O_N(+1) in the same crystal", "shift_eV": {"r²SCAN": -1.43, "HSE06": -1.45, "PBEsol": -1.38}, "agreement_between_methods": "The three methods agree on the sign. They span 0.07 eV, or 5% of their mean size.", "parts_in_r²SCAN_eV": {"initial_state": -1.38, "screening": -0.05}, "alignment_and_images_included_in_r²SCAN_eV": -0.69, "reference_sites_in_r²SCAN": [{"neighbours": "3 B at 1.49 Å", "Bader_charge_e": -1.62}]}, {"line": "B 1s", "atom": "B3", "which": "the B whose bonds the defect changes most, or one of several such, which is on or near a site of its own, 1.4 Å from the nearest part of the defect", "neighbours_in_r²SCAN": "1 C at 1.43 Å, 1 N at 1.43 Å and 1 O at 1.54 Å", "Bader_charge_in_r²SCAN_e": 2.09, "against": "the line of B in the perfect crystal", "shift_eV": {"r²SCAN": -0.65, "HSE06": -0.65, "PBEsol": -0.57}, "agreement_between_methods": "The three methods agree on the sign. They span 0.08 eV, or 13% of their mean size.", "parts_in_r²SCAN_eV": {"initial_state": -0.32, "screening": -0.33}, "alignment_and_images_included_in_r²SCAN_eV": 0.01, "reference_sites_in_r²SCAN": [{"neighbours": "3 N at 1.45 Å", "Bader_charge_e": 2.22}]}], "structure_in_r²SCAN": {"shape": "One C lies on a 3-fold site of N, with 3 B at 1.43 to 1.48 Å. One O lies on a 3-fold site of N, with 3 B at 1.45 to 1.54 Å. Those two atoms are 2.54 Å apart.", "largest_force_eV_per_Å": 0.03, "nearest_and_most_shifted_atoms": {"columns": "atom, x, y and z (Å from the defect's middle), Bader charge (e), and initial-state shift (eV; B 1s, C 1s, N 1s and O 1s) from its own site in the perfect crystal, or for one of the defect's own atoms from its reference", "rows": ["C1 0.634 1.100 -0.001 -2.50 +1.30", "O2 -0.633 -1.100 0.001 -1.63 -1.38", "B3 0.698 -0.330 0.000 +2.09 -0.32", "B4 -0.616 -2.554 0.000 +2.25 +1.50", "B5 -0.625 1.845 0.001 +2.12 -1.35", "B6 1.916 1.837 0.000 +2.11 -1.48", "B7 -1.899 -0.316 0.001 +2.24 +1.43", "N8 -1.864 -3.229 0.000 -2.22 +0.56", "N9 -3.109 -1.068 0.000 -2.22 +0.53", "N10 0.637 -3.225 0.000 -2.22 +0.50", "N11 -1.889 1.097 0.001 -2.22 +0.09", "N12 -0.627 3.298 0.002 -2.22 -0.39", "N13 1.906 -1.095 0.000 -2.23 +0.02", "N14 1.912 3.296 0.001 -2.22 -0.47", "N15 3.179 1.106 0.000 -2.22 -0.42", "B16 -3.123 -2.513 0.000 +2.22 +0.45"]}, "references": {"C_N(-1)": "One C lies on a 3-fold site of N, with 3 B at 1.46 Å.", "O_N(+1)": "One O lies on a 3-fold site of N, with 3 B at 1.49 Å."}, "primitive_cell_Å": ["2.5040 0.0000 0.0000", "-1.2520 2.1685 0.0000", "0.0000 0.0000 6.6610"], "supercell_matrix": [[-2, 3, -1], [-2, 3, 1], [5, 3, -1]], "nearest_image_Å": 12.8}, "run_times": ["r²SCAN relaxation in VASP, with core levels and a triplet's single point, 3 runs (168 atoms): 270 to 426 s each on 16 vCPUs (AMD EPYC).", "r²SCAN relaxation of the perfect cell in VASP, with core levels (168 atoms): 107 s on 16 vCPUs (AMD EPYC).", "r²SCAN single point in VASP, and its Bader charges in critic2, 4 runs (168 atoms): 117 to 213 s each on 16 vCPUs (AMD EPYC).", "r²SCAN single points without a core hole and with each, in VASP, from a semilocal warm-up, 5 runs (168 atoms): 296 to 498 s each on 16 vCPUs (AMD EPYC, Intel Xeon).", "HSE06 single point without a core hole, in VASP, from a semilocal warm-up, 4 runs (168 atoms): 433 to 569 s each on 16 vCPUs (AMD EPYC, Intel Xeon).", "HSE06 single point with a core hole, in VASP, from a semilocal warm-up, 7 runs (168 atoms): 333 to 551 s each on 16 vCPUs (AMD EPYC, Intel Xeon).", "PBEsol single points without a core hole and with each, in VASP, from a semilocal warm-up, 5 runs (168 atoms): 116 to 208 s each on 16 vCPUs (AMD EPYC, Intel Xeon).", "PBEsol single point without a core hole, in VASP, from a semilocal warm-up (168 atoms): 57 s on 16 vCPUs (AMD EPYC)."]}